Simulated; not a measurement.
{"formula": "Zr2Ge", "space_group": "I4/mmm", "property": "orbital make-up of the electronic states", "method": {"name": "r²SCAN, with Löwdin's projections of the states", "program": "our DFT code", "known_error": "In our tests on 61 crystals, our DFT code and VASP agreed within 0.05 eV on a centre and 1 point on a share nine times in ten, but another choice of orbitals often changes a share by 10 to 60% of itself, and typically moves a centre by 0.1 eV, or by 0.3 for an early metal's d and 0.7 for a metal's p."}, "notes": ["Our DFT code projects the states on free atoms' orbitals, made orthogonal by Löwdin's method, and our own script averages over energy, so counts and shares are approximate.", "A shell's centre is the mean energy of the middle 80% of its filled states, over all its element's atoms, and its marks are the means around their 10% and 90% points. Its count includes its share of the bonds, so a formally empty shell has one too.", "Energies are from the Fermi level, and states are counted down to −17 eV. A shell may have gaps between its marks, so its centre is a mean and needn't be a level. Weight in a distant band can pull a mark far out, and the centre too.", "Densities of states are of both spins, and are converged to about 5%, except beside narrow peaks and in dips. Those at the Fermi level are averaged over about 0.1 eV, so beside a steep edge they take in its tail.", "The rest of the states lies in shells that aren't named, such as most elements' outer s, or in no orbital, as between the atoms. Most metals' empty p shells aren't projected on, so their neighbours' counts and shares take in part of that weight."], "caution": "The crystal's structure or ground state is in some doubt; see the notes after the results.", "values": {"filled_shells": {"Zr 4d": {"electrons_per_atom": 3.1, "centre_eV": -1.68, "lower_mark_eV": -4.8, "upper_mark_eV": -0.3}, "Ge 4s": {"electrons_per_atom": 1.3, "centre_eV": -8.77, "lower_mark_eV": -9.4, "upper_mark_eV": -7.2}, "Ge 4p": {"electrons_per_atom": 3.1, "centre_eV": -2.65, "lower_mark_eV": -4.1, "upper_mark_eV": -1.4}}, "states_at_the_fermi_level_per_eV_per_atom": 0.52, "mean_states_per_eV_per_atom_in_ranges_from_the_fermi_level": {"−1.5 to 0 eV": 0.78, "−0.3 to 0 eV": 0.59, "0 to 0.3 eV": 0.56, "0 to 1.5 eV": 0.5}, "shares_at_the_fermi_level_percent": {"Zr 4d": 86, "Ge 4p": 8, "the rest": 6}, "states_at_the_fermi_level_per_eV_per_atom_of_its_element": {"Zr 4d": 0.67, "Ge 4s": 0.006, "Ge 4p": 0.12}}, "structure": {"cell": {"a": 3.937, "c": 15.483}, "sites": [["Zr", "4c", 0, 0.5, 0], ["Zr", "4e", 0, 0, 0.1803], ["Ge", "4e", 0, 0, 0.3612]], "relaxed_in": "r²SCAN", "starting_structure": "a calculated one from the Alexandria database"}, "ground_state": {"method": "r²SCAN", "program": "our DFT code", "energy_above_hull_meV_per_atom": 57, "magnetic_order": "none"}, "notes_on_the_results": {"notes": ["Within 1.5 eV of the Fermi level the density of states, per eV and atom and averaged over about 0.1 eV, is highest (1.13) at −0.45 eV. It stays above half of that from −1.13 to −0.03 eV. Within 1.5 eV of the Fermi level it is lowest (0.32) at +0.70 eV.", "The remaining notes are on the crystal's structure and ground state.", "The crystal lies 57 meV per atom above another structure of this formula, one built by analogy with a form of Hf₂Ge, in space group I4/mcm."]}, "run_times": {"this_property": ["Our DFT code, r²SCAN single point with density of states (6 atoms, 9×9×9 k-mesh, 17×17×17 k-mesh for the density of states): 15 s on 16 vCPUs (AMD EPYC)."]}}